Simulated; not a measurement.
{"material": "amorphous As₂₁In₁₇Se₅₃Te₉", "nominal_atomic_percent": {"As": 21.0, "In": 17.0, "Se": 53.0, "Te": 9.0}, "how_its_cells_were_made": "A learned potential (a NEP) cooled 6 melts of about 100 atoms (starting temperature 1200 K) at 0.7 K/ps, under 0.3 GPa, and another, PET-MAD, annealed them. VASP, in r²SCAN+rVV10 without spin, then relaxed each glass's atoms and volume at 0 K. The melts were cooled under a load, which was chosen to bring six trial glasses near their measured densities. So fast a quench leaves more disorder than a real glass has, and the composition may really crystallise or unmix.", "cell": "Number 5 of 5. One cell's values scatter about the glass's.", "atoms_in_the_cell": {"As": 21, "In": 17, "Se": 53, "Te": 9}, "structure": {"method": "A learned potential's quench, last relaxed in r²SCAN+rVV10 by our DFT code.", "cubic_cell_side_angstrom": 14.23, "positions_angstrom": {"As": [[3.5, 7.69, 0.51], [8.84, 13.49, 8.53], [10.73, 10.5, 12.96], [11.98, 14.11, 12.27], [12.89, 1.38, 5.99], [7.3, 13.25, 2.42], [8.08, 0.58, 5.38], [12.99, 10.31, 6.34], [3.97, 1.98, 13.05], [8.39, 7.38, 6.46], [9.48, 5.88, 1.49], [5.0, 14.02, 8.99], [12.11, 5.48, 11.38], [3.23, 5.36, 4.87], [5.45, 8.31, 7.92], [0.96, 7.65, 9.65], [12.24, 12.3, 7.67], [2.48, 10.68, 8.26], [1.09, 13.08, 2.33], [11.66, 8.8, 9.5], [13.06, 9.53, 1.0]], "In": [[7.86, 0.24, 12.11], [13.12, 1.99, 9.56], [3.97, 2.65, 7.27], [0.55, 1.27, 14.06], [6.16, 9.86, 3.72], [6.71, 10.58, 14.15], [9.58, 10.32, 2.24], [11.04, 4.7, 8.11], [9.51, 3.54, 4.04], [3.5, 5.49, 9.44], [2.3, 1.96, 3.77], [2.43, 9.62, 4.34], [7.14, 3.3, 0.35], [5.22, 7.9, 11.72], [10.89, 3.06, 13.76], [1.45, 4.4, 1.43], [6.93, 11.14, 10.67]], "Se": [[4.46, 10.54, 5.63], [5.85, 12.79, 12.41], [9.06, 5.13, 13.45], [0.98, 11.21, 6.24], [3.73, 4.14, 2.8], [1.86, 3.57, 5.88], [11.14, 1.94, 7.61], [6.65, 7.43, 4.92], [5.4, 6.26, 13.88], [8.02, 2.87, 6.4], [13.1, 4.63, 13.33], [0.13, 2.36, 2.4], [8.76, 1.29, 0.09], [9.96, 8.95, 5.47], [4.77, 0.29, 6.69], [10.13, 7.02, 9.23], [13.45, 4.65, 9.42], [10.91, 8.56, 0.17], [6.67, 12.29, 8.25], [11.22, 5.1, 5.49], [12.25, 0.75, 0.3], [4.94, 1.85, 0.97], [10.88, 1.84, 11.27], [14.18, 0.36, 11.39], [3.02, 2.98, 9.61], [2.11, 13.5, 0.18], [2.82, 13.71, 3.93], [1.49, 10.7, 2.11], [12.05, 10.29, 3.08], [5.97, 6.39, 9.52], [9.92, 11.58, 7.52], [6.28, 0.77, 3.79], [4.71, 9.75, 9.76], [12.22, 13.33, 5.51], [7.56, 4.74, 2.6], [9.32, 11.94, 0.11], [4.12, 9.68, 13.53], [2.48, 6.81, 11.45], [7.69, 9.19, 7.94], [5.38, 11.93, 1.88], [7.72, 9.11, 12.07], [9.92, 1.01, 3.89], [9.33, 12.71, 10.76], [4.16, 7.99, 2.77], [12.89, 11.37, 13.67], [7.59, 8.75, 1.71], [11.19, 4.23, 2.02], [0.37, 0.99, 7.6], [2.53, 7.19, 7.65], [8.24, 11.76, 4.12], [0.99, 10.06, 10.05], [1.94, 3.41, 13.21], [13.1, 8.25, 7.66]], "Te": [[7.03, 2.17, 10.09], [2.74, 12.91, 9.68], [5.9, 4.31, 6.07], [1.02, 6.98, 4.8], [5.61, 3.9, 12.12], [8.91, 4.26, 10.1], [11.59, 7.43, 4.19], [13.08, 7.91, 11.6], [0.32, 6.83, 2.09]]}}, "density": {"method": "The volume that VASP's r²SCAN+rVV10 gave after the learned potential's quench.", "known_error": "It was about 4% under the measured density in 32 chalcogenide glasses and films.", "g_per_cm3": 5.11}, "thermal_conductivity": {"method": "Calculated by the harmonic theory of Allen and Feldman, in r²SCAN+rVV10 without spin, by our plane-wave PAW DFT code. That relaxed the cell's atoms again at its volume, to 0.003 eV/Å, and found its force constants by perturbation theory, at 300 eV and Γ. They were interpolated to 4×4×4 wavevectors, with the long-ranged forces of the Born charges. A mode's diffusivity sums its couplings to the others by the heat flux, and we gave that sum's delta function a Gaussian's standard deviation of 0.38 meV, which is four spacings of the lower half of the modes. The modes have Bose–Einstein statistics, and the structure is frozen at every temperature. Anharmonicity, the long free paths of sound waves, any electrons' heat and a film's interfaces are left out.", "known_error": "It usually reads low, and it failed its check on changes. For about 35 chalcogenide glasses and films at room temperature, it gave a median of about 0.75 of the measured value, and 0.6 to 1.15 for eight in ten. Most bulk selenides read about 0.7, as did Ge₂Sb₂Te₅, the best-measured film, while one laboratory's films and two Te-rich glasses mostly read high. It followed the changes among bulk Ge–Ga–Se glasses, but among like tellurides it did worse than assuming none. Other temperatures are unchecked, and many such glasses soften or crystallise below 600 K.", "at_300_k_w_per_m_k": 0.166, "along_x_y_and_z_at_300_k_w_per_m_k": [0.166, 0.162, 0.17], "by_temperature_w_per_m_k": {"100 K": 0.148, "150 K": 0.158, "200 K": 0.163, "250 K": 0.165, "300 K": 0.166, "400 K": 0.167, "500 K": 0.168, "600 K": 0.168}}, "dielectric_response": {"method": "Perturbation theory in r²SCAN+rVV10 by our DFT code, on one shifted k-point, with the ions' part from the harmonic modes at Γ. One soft mode can dominate that part in a cell.", "known_error": "These weren't checked against measurements, and defect levels in a quenched cell's gap can inflate them. In 99 chalcogenide cells the electronic constant was a median 6% above that of a method in VASP, and the static one 9%.", "electronic_dielectric_constant": 9.79, "static_dielectric_constant": 18.9, "mean_born_charges_e": {"As": 1.92, "In": 3.16, "Se": -1.74, "Te": -0.2}}, "notes_on_the_results": {"remarks": ["One melt gave no relaxation. The relaxation stalled."]}, "run_times": ["r²SCAN+rVV10 relaxation, perturbation theory with a field and Allen–Feldman sums in our DFT code (100 atoms): 1,044 s on 16 vCPUs (AMD EPYC)."]}